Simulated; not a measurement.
{"formula": "Mg6Ag5In", "space_group": "Immm", "property": "relaxed structure and formation energy", "method": {"name": "r²SCAN", "program": "dft", "known_error": "On alloys and other crystals with few anions or none in our tests, it missed measured formation enthalpies by 0.05 eV per atom and volumes by 1.5% on average. Its competing phases and elements may have used any of our builds. Put on one zero, their energies agreed within 0.13 meV per atom in nine of ten, but about one magnetic run in fifty ended in another state."}, "notes": ["A learned potential took the relaxation's first steps, and DFT finished it. No distortion of lower symmetry was looked for, except any that an order of spins or orbitals brings, so the crystal may be unstable against one.", "The hull is built from a list of measured and predicted phases of these elements, in the same method. Most of those were relaxed by a learned potential and then loosely by DFT, which in a few left the potential's cell as it was.", "In our tests the cohesive energies of 22 transition metals missed by 0.4 eV per atom on average, and a compound carries its elements' errors in proportion.", "The states at the Fermi level are averaged over about 0.1 eV.", "A label such as Mg1 counts that element's sites, in the structure's order.", "The formation energy is relative to hcp Mg, fcc Ag and tetragonal In.", "Our list of phases has no other structure of this formula, so none was compared."], "structure": {"cell": {"a": 4.686, "b": 6.782, "c": 14.1}, "sites": [["Mg", "4g", 0, 0.2353, 0], ["Mg", "8l", 0, 0.2572, 0.3281], ["Ag", "2b", 0, 0.5, 0.5], ["Ag", "4i", 0, 0, 0.1668], ["Ag", "4j", 0.5, 0, 0.3376], ["In", "2c", 0.5, 0.5, 0]], "relaxed_in": "r²SCAN", "before_relaxation": {"source": "a calculated one from the Alexandria database", "space_group": "Immm", "cell": {"a": 4.677, "b": 7.054, "c": 13.944}, "sites": [["Mg", "4g", 0, 0.2323, 0], ["Mg", "8l", 0, 0.259, 0.3288], ["Ag", "2b", 0, 0.5, 0.5], ["Ag", "4i", 0, 0, 0.1681], ["Ag", "4j", 0.5, 0, 0.3385], ["In", "2c", 0.5, 0.5, 0]]}}, "values": {"formation_energy_eV_per_atom": -0.195, "energy_above_hull_meV_per_atom": 4, "cohesive_energy_eV_per_atom": 2.45, "band_gap_eV": 0.0, "states_at_fermi_level_per_eV_per_atom": 0.25, "unenhanced_sommerfeld_coefficient_mJ_per_K2_per_mol_of_atoms": 0.59, "density_g_per_cm3": 5.93, "volume_Å3_per_atom": 18.67, "magnetic_order": "none", "dimensions_of_bonding": 3, "is_polar": false, "nearest_neighbours_Å": {"Mg–Ag": 2.83, "Mg–In": 2.95}, "neighbours": {"Mg1": "6 Ag (2 at 2.83, 2 at 2.84 and 2 at 2.91 Å), 2 In at 2.95 Å and 5 Mg (1 at 3.19 and 4 at 3.37 Å)", "Mg2": "7 Ag at 2.86 to 2.93 Å, 1 In at 2.99 Å and 5 Mg (2 at 3.22, 1 at 3.29 and 2 at 3.37 Å)", "Ag1": "8 Mg (4 at 2.83 and 4 at 2.93 Å), 4 Ag at 3.32 Å and 2 In at 3.39 Å", "Ag2": "8 Mg (2 at 2.84, 4 at 2.86 and 2 at 2.87 Å) and 6 Ag (2 at 3.32, 2 at 3.36 and 2 at 3.39 Å)", "Ag3": "8 Mg (2 at 2.86, 2 at 2.91 and 4 at 2.92 Å), 2 In at 3.28 Å and 4 Ag (2 at 3.36 and 2 at 3.39 Å)", "In": "8 Mg (4 at 2.95 and 4 at 2.99 Å) and 6 Ag (4 at 3.28 and 2 at 3.39 Å)"}, "lowest_mixture_of_other_formulas": [{"formula": "MgAg", "space_group": "Pm-3m", "share_of_atoms": 0.833, "formation_energy_eV_per_atom": -0.211, "structure_is_from": "the Materials Project"}, {"formula": "MgIn", "space_group": "P4/mmm", "share_of_atoms": 0.167, "formation_energy_eV_per_atom": -0.136, "structure_is_from": "the Materials Project"}], "energy_above_that_mixture_meV_per_atom": 4}, "notes_on_the_results": {"notes": ["The relaxed crystal is itself among the listed phases, one from Alexandria.", "No lower state came from starting with parallel spins."]}, "run_times": {"relaxation_and_ground_state": ["The learned potential PET-MAD, first guess at the structure, which DFT may not use (12 atoms): 11 s on 4 vCPUs (AMD EPYC).", "r²SCAN single point, 4 runs (12 atoms): from 11 s (144 k-points, light settings) to 17 s (144 k-points, spin-polarised, light settings) on 4 vCPUs (AMD EPYC), summing to 59 s.", "r²SCAN single point (12 atoms, 432 k-points): 9 s on 16 vCPUs (AMD EPYC).", "r²SCAN relaxation (12 atoms, 200 k-points, 5 steps): 14 s on 16 vCPUs (AMD EPYC).", "r²SCAN single point with band energies (12 atoms, 192 k-points, bands at 175 k-points): 12 s on 16 vCPUs (AMD EPYC).", "Together these used 14 vCPU-minutes."]}}